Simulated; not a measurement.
{"formula": "V2WO6", "space_group": "P4_2/mnm", "property": "electric field gradients and quadrupole couplings", "method": {"name": "r²SCAN+U (U = 1 eV on V and 3 eV on W)", "program": "dft", "known_error": "In our tests on 74 crystals, none a known magnet or with a U, 83 quadrupole couplings lay typically 10% from the measured ones, but small ones can be far off, and in four salts with nearly degenerate d orbitals Fe's Mössbauer splittings were mostly 1.6 to 3 times too large."}, "notes": ["The gradients are for atoms at rest. Vzz is the tensor's principal value of largest size. A coupling is the size of eQVzz/h, for the isotope's tabulated quadrupole moment Q (Stone, IAEA, INDC(NDS)-0833, 2021). A site's number counts its element's sites in the structure's order.", "Spin–orbit coupling is left out, which can move the gradients at and beside W. In our tests it moved some heavy elements' by next to nothing, and Bi's in Bi₂Se₃ by over half.", "We haven't compared a gradient at W with measurement, so the known error doesn't cover it.", "The gradients are those of the magnetic state, whose order, uneven filling of the orbitals or slight distortion can give a site a gradient or an asymmetry that the structure's symmetry forbids. Where it makes a site's atoms differ, the largest is given. An NQR line leaves out the hyperfine field of that order, which would split it.", "The remaining notes are on the crystal's structure and ground state.", "In our tests on oxides, the gap in r²SCAN with a U missed measured ones by 0.5 eV on average, and was about as often too wide as too narrow.", "r²SCAN+U can choose the wrong magnetic order, or give one to a crystal that really has none."], "caution": "Some of these results are doubtful; see the notes after them.", "structure": {"cell": {"a": 4.627, "c": 8.962}, "sites": [["V", "4e", 0, 0, 0.3346], ["W", "2a", 0, 0, 0], ["O", "4f", 0.2924, 0.2924, 0], ["O", "8j", 0.3025, 0.3025, 0.3408]], "relaxed_in": "r²SCAN+U (U = 1 eV on V and 3 eV on W)", "starting_structure": "a measured one from the Crystallography Open Database"}, "values": {"sites": {"V": {"Vzz_1e21_V_per_m2": -6.86, "asymmetry": 0.2, "Vzz_axis": "along c", "isotope": "51V", "quadrupole_coupling_size_MHz": 8.62, "highest_NQR_line_MHz": 1.84}, "W": {"Vzz_1e21_V_per_m2": -9.3, "asymmetry": 0.83}, "O1": {"Vzz_1e21_V_per_m2": -3.02, "asymmetry": 0.75, "isotope": "17O", "quadrupole_coupling_size_MHz": 1.87, "highest_NQR_line_MHz": 0.515}, "O2": {"Vzz_1e21_V_per_m2": -2.96, "asymmetry": 0.76, "isotope": "17O", "quadrupole_coupling_size_MHz": 1.83, "highest_NQR_line_MHz": 0.504}}}, "ground_state": {"method": "r²SCAN+U", "program": "dft", "energy_above_hull_meV_per_atom": 0, "magnetic_order": "antiferromagnetic"}, "notes_on_the_results": {"notes": ["By Löwdin's projections, V's d orbitals hold 3.23 electrons, and dxy + dx²−y² − (dxz + dyz)/2 − dz² is −0.48, with z along the axis of Vzz. These counts move charge from anions to cations, so they compare only between sites with like neighbours, and to about 0.03 electron. A positive imbalance makes Vzz more positive, but uneven p orbitals, which aren't counted, often outweigh it.", "Where the asymmetry is near 1, Vzz's sign and axis say little.", "The remaining notes are on the crystal's structure and ground state.", "One compound that might be among its lowest competing phases, W₂₅O₇₃ (from the Materials Project, space group P2/c, with 196 atoms in its primitive cell), went uncalculated, so the energy above the hull may be too low.", "The electrons with a U may settle in several states, and this is the lowest that a search found in this cell."]}, "run_times": {"this_property": ["r²SCAN+U single point with electric field gradients (18 atoms, 192 k-points, spin-polarised): 64 s on 4 vCPUs (Intel Xeon).", "r²SCAN+U single point (18 atoms, 192 k-points, spin-polarised): 81 s on 4 vCPUs (Intel Xeon).", "Together these used 9.7 vCPU-minutes."]}}